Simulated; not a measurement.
{"formula": "RbI3", "space_group": "Pnma", "property": "infrared spectrum", "method": {"name": "r²SCAN+rVV10, from the harmonic vibrations at Γ and the Born charges, with the response to a field in r²SCAN", "program": "dft", "known_error": "In our tests of r²SCAN on 200 measured infrared and Raman lines of 41 crystals, half of the frequencies were within 1.6% and nine in ten within 7%, soft ones worst, but no intensity was compared with a measurement."}, "notes": ["By symmetry, the optical modes are 8Ag + 4B1g + 8B2g + 4B3g, seen in Raman spectra alone; 7B1u + 3B2u + 7B3u, seen in infrared spectra alone; and 4Au, seen in neither.", "Only a few kinds of bond are examined in naming a mode's motion, so it may also stretch others.", "The lines are at their harmonic, transverse frequencies. Stability away from Γ wasn't calculated. Intensities are areas, averaged over directions and for a mole of the formula as it's written. A relative one has the largest as 100, and is null where symmetry forbids the line. Brackets give the direction of the field that is absorbed. Only the main shares of the kinetic energy are given.", "The values leave out spin–orbit coupling.", "The remaining notes are on the crystal's structure and ground state.", "The gap of a halide in r²SCAN+rVV10 is typically 25 to 35% too narrow, by our tests.", "With spin–orbit coupling a gap in r²SCAN+rVV10 is usually too narrow, so it needn't be nearer the real one than the gap without."], "caution": "Some of these results are doubtful; see the notes after them.", "structure": {"cell": {"a": 10.742, "b": 6.556, "c": 9.73}, "sites": [["Rb", "4c", 0.1695, 0.25, 0.0272], ["I", "4c", 0.1253, 0.25, 0.5443], ["I", "4c", 0.3428, 0.25, 0.3468], ["I", "4c", 0.4228, 0.25, 0.7625]], "relaxed_in": "r²SCAN+rVV10", "starting_structure": "a calculated one from the Materials Project"}, "values": {"infrared_active_lines": 17, "strongest_line_cm-1": 155, "its_intensity_km_per_mol": 52.3, "total_intensity_km_per_mol": 244, "highest_polar_longitudinal_frequency_cm-1": 165, "lines": [{"frequency_cm-1": 29, "symmetry": "Au", "relative_intensity": null, "raman_active": false, "kinetic_energy": "I 59%, Rb 41%"}, {"frequency_cm-1": 30, "symmetry": "B3g", "relative_intensity": null, "raman_active": true, "kinetic_energy": "I 67%, Rb 33%"}, {"frequency_cm-1": 31, "symmetry": "B1g", "relative_intensity": null, "raman_active": true, "kinetic_energy": "I 74%, Rb 26%", "motion": "turns I₃ groups"}, {"frequency_cm-1": 31, "symmetry": "B1u (∥ c)", "relative_intensity": 0, "raman_active": false, "kinetic_energy": "I 77%, Rb 23%", "motion": "shifts I₃ groups"}, {"frequency_cm-1": 33, "symmetry": "B2g", "relative_intensity": null, "raman_active": true, "kinetic_energy": "I 91%", "motion": "shifts I₃ groups"}, {"frequency_cm-1": 36, "symmetry": "Ag", "relative_intensity": null, "raman_active": true, "kinetic_energy": "I 63%, Rb 37%"}, {"frequency_cm-1": 37, "symmetry": "Au", "relative_intensity": null, "raman_active": false, "kinetic_energy": "I 99%", "motion": "shifts I₃ groups"}, {"frequency_cm-1": 37, "symmetry": "Ag", "relative_intensity": null, "raman_active": true, "kinetic_energy": "I 91%", "motion": "shifts I₃ groups"}, {"frequency_cm-1": 39, "symmetry": "B2g", "relative_intensity": null, "raman_active": true, "kinetic_energy": "I 71%, Rb 29%", "motion": "shifts I₃ groups"}, {"frequency_cm-1": 42, "symmetry": "B3u (∥ a)", "relative_intensity": 1, "raman_active": false, "kinetic_energy": "I 84%, Rb 16%", "motion": "shifts I₃ groups"}, {"frequency_cm-1": 45, "symmetry": "Ag", "relative_intensity": null, "raman_active": true, "kinetic_energy": "I 71%, Rb 29%"}, {"frequency_cm-1": 46, "symmetry": "B1g", "relative_intensity": null, "raman_active": true, "kinetic_energy": "I 85%, Rb 15%", "motion": "shifts I₃ groups"}, {"frequency_cm-1": 46, "symmetry": "B2u (∥ b)", "relative_intensity": 11, "raman_active": false, "kinetic_energy": "I 77%, Rb 23%", "motion": "turns I₃ groups"}, {"frequency_cm-1": 47, "symmetry": "B3g", "relative_intensity": null, "raman_active": true, "kinetic_energy": "I 99%"}, {"frequency_cm-1": 51, "symmetry": "B3u (∥ a)", "relative_intensity": 5, "raman_active": false, "kinetic_energy": "I 69%, Rb 31%", "motion": "turns I₃ groups"}, {"frequency_cm-1": 53, "symmetry": "B1u (∥ c)", "relative_intensity": 29, "raman_active": false, "kinetic_energy": "I 72%, Rb 28%", "motion": "turns I₃ groups"}, {"frequency_cm-1": 57, "symmetry": "B3u (∥ a)", "relative_intensity": 65, "raman_active": false, "kinetic_energy": "Rb 54%, I 46%"}, {"frequency_cm-1": 59, "symmetry": "Ag", "relative_intensity": null, "raman_active": true, "kinetic_energy": "I 73%, Rb 27%"}, {"frequency_cm-1": 59, "symmetry": "B2g", "relative_intensity": null, "raman_active": true, "kinetic_energy": "I 82%, Rb 18%", "motion": "turns I₃ groups"}, {"frequency_cm-1": 63, "symmetry": "B1u (∥ c)", "relative_intensity": 3, "raman_active": false, "kinetic_energy": "Rb 71%, I 29%"}, {"frequency_cm-1": 65, "symmetry": "B2g", "relative_intensity": null, "raman_active": true, "kinetic_energy": "I 54%, Rb 46%"}, {"frequency_cm-1": 66, "symmetry": "B1u (∥ c)", "relative_intensity": 11, "raman_active": false, "kinetic_energy": "I 72%, Rb 28%"}, {"frequency_cm-1": 67, "symmetry": "Ag", "relative_intensity": null, "raman_active": true, "kinetic_energy": "Rb 59%, I 41%"}, {"frequency_cm-1": 68, "symmetry": "B2g", "relative_intensity": null, "raman_active": true, "kinetic_energy": "Rb 68%, I 32%"}, {"frequency_cm-1": 69, "symmetry": "B3u (∥ a)", "relative_intensity": 2, "raman_active": false, "kinetic_energy": "I 58%, Rb 42%"}, {"frequency_cm-1": 71, "symmetry": "B2u (∥ b)", "relative_intensity": 33, "raman_active": false, "kinetic_energy": "Rb 57%, I 43%"}, {"frequency_cm-1": 71, "symmetry": "Au", "relative_intensity": null, "raman_active": false, "kinetic_energy": "I 66%, Rb 34%"}, {"frequency_cm-1": 73, "symmetry": "B3g", "relative_intensity": null, "raman_active": true, "kinetic_energy": "I 56%, Rb 44%"}, {"frequency_cm-1": 73, "symmetry": "B1g", "relative_intensity": null, "raman_active": true, "kinetic_energy": "I 80%, Rb 20%", "motion": "bends I₃ groups"}, {"frequency_cm-1": 76, "symmetry": "B3g", "relative_intensity": null, "raman_active": true, "kinetic_energy": "I 78%, Rb 22%", "motion": "bends I₃ groups"}, {"frequency_cm-1": 76, "symmetry": "Au", "relative_intensity": null, "raman_active": false, "kinetic_energy": "I 76%, Rb 24%", "motion": "bends I₃ groups"}, {"frequency_cm-1": 76, "symmetry": "B1g", "relative_intensity": null, "raman_active": true, "kinetic_energy": "I 62%, Rb 38%"}, {"frequency_cm-1": 77, "symmetry": "B2u (∥ b)", "relative_intensity": 2, "raman_active": false, "kinetic_energy": "I 98%", "motion": "bends I₃ groups"}, {"frequency_cm-1": 83, "symmetry": "B3u (∥ a)", "relative_intensity": 19, "raman_active": false, "kinetic_energy": "I 66%, Rb 34%"}, {"frequency_cm-1": 84, "symmetry": "B2g", "relative_intensity": null, "raman_active": true, "kinetic_energy": "I 72%, Rb 28%", "motion": "bends I₃ groups"}, {"frequency_cm-1": 88, "symmetry": "Ag", "relative_intensity": null, "raman_active": true, "kinetic_energy": "I 62%, Rb 38%"}, {"frequency_cm-1": 89, "symmetry": "B1u (∥ c)", "relative_intensity": 15, "raman_active": false, "kinetic_energy": "I 70%, Rb 30%", "motion": "bends I₃ groups"}, {"frequency_cm-1": 104, "symmetry": "Ag", "relative_intensity": null, "raman_active": true, "kinetic_energy": "I 99%", "motion": "stretches I–I"}, {"frequency_cm-1": 107, "symmetry": "B1u (∥ c)", "relative_intensity": 42, "raman_active": false, "kinetic_energy": "I 100%", "motion": "stretches I–I"}, {"frequency_cm-1": 108, "symmetry": "B2g", "relative_intensity": null, "raman_active": true, "kinetic_energy": "I 100%", "motion": "stretches I–I"}, {"frequency_cm-1": 108, "symmetry": "B3u (∥ a)", "relative_intensity": 34, "raman_active": false, "kinetic_energy": "I 98%", "motion": "stretches I–I"}, {"frequency_cm-1": 142, "symmetry": "Ag", "relative_intensity": null, "raman_active": true, "kinetic_energy": "I 100%", "motion": "stretches I–I antisymmetrically"}, {"frequency_cm-1": 147, "symmetry": "B1u (∥ c)", "relative_intensity": 92, "raman_active": false, "kinetic_energy": "I 99%", "motion": "stretches I–I antisymmetrically"}, {"frequency_cm-1": 152, "symmetry": "B2g", "relative_intensity": null, "raman_active": true, "kinetic_energy": "I 99%", "motion": "stretches I–I antisymmetrically"}, {"frequency_cm-1": 155, "symmetry": "B3u (∥ a)", "relative_intensity": 100, "raman_active": false, "kinetic_energy": "I 98%", "motion": "stretches I–I antisymmetrically"}]}, "ground_state": {"method": "r²SCAN+rVV10", "program": "dft", "energy_above_hull_meV_per_atom": 0, "magnetic_order": "none"}, "notes_on_the_results": {"notes": ["The second strongest line, at 147 cm⁻¹, is 92% as strong as the strongest, so a small error could make them change places.", "The Born charges, as means over directions and each element's atoms, are 1.31 for Rb and −0.44 for I. A line's dipole needn't follow from the mean Born charges, since their principal values run from −2.53 to 3.58 for I."]}, "run_times": {"this_property": ["r²SCAN+rVV10 finite-difference Γ-point phonons with their ground state (16 atoms, 24 k-points): 3.1 min on 16 vCPUs (Intel Xeon).", "r²SCAN DFPT permittivity and Born charges with their ground state (16 atoms, 24 k-points, further k-points of its own for the field's response): 27 s on 16 vCPUs (AMD EPYC).", "Together these used 57 vCPU-minutes."]}}